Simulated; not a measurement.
{"formula": "C11H18O3S2", "space_group": "C2", "property": "refractive index and optical absorption", "method": {"name": "r²SCAN+rVV10 by independent particles, moved to HSE06's gap, without excitons, local fields, phonons or spin–orbit coupling", "program": "dft", "known_error": "In our tests on three crystals of molecules or rare-gas atoms the refractive index was 6 to 9% too high, partly because their relaxed cells are denser than the measured ones."}, "notes": ["The onsets rest on HSE06's gap, which is too narrow in such crystals, and leave out excitons, which lower a real edge and so take back much of that error, or reverse it. In our two tests, that gap lay 0.3 and 0.4 eV above the measured edge of absorption.", "Coordinates of k are in the reciprocal axes of the conventional cell.", "The remaining notes are on the crystal's structure and ground state.", "In a crystal of molecules, the gap in r²SCAN+rVV10 was typically 35 to 45% narrower than by G₀W₀ in our tests."], "structure": {"cell": {"a": 13.811, "b": 7.837, "c": 11.33, "beta": 102.34}, "sites": [["C", "4c", 0.0166, 0, 0.3243], ["C", "4c", 0.0348, 0.4856, 0.6509], ["C", "4c", 0.0827, 0.5934, 0.2454], ["C", "4c", 0.1075, 0.0552, 0.4172], ["C", "4c", 0.1165, 0.3505, 0.0606], ["C", "4c", 0.1342, 0.7607, 0.2245], ["C", "4c", 0.1767, 0.9078, 0.4625], ["C", "4c", 0.1788, 0.7334, 0.1129], ["C", "4c", 0.1958, 0.42, 0.1635], ["C", "4c", 0.2313, 0.774, 0.7975], ["C", "4c", 0.2467, 0.5782, 0.128], ["H", "4c", 0.0031, 0.3606, 0.6226], ["H", "4c", 0.0233, 0.8993, 0.6394], ["H", "4c", 0.0339, 0.1073, 0.7022], ["H", "4c", 0.0243, 0.5679, 0.1638], ["H", "4c", 0.0756, 0.5319, 0.585], ["H", "4c", 0.085, 0.4751, 0.7393], ["H", "4c", 0.0623, 0.2663, 0.0911], ["H", "4c", 0.083, 0.1092, 0.4953], ["H", "4c", 0.1172, 0.7162, 0.0346], ["H", "4c", 0.1379, 0.8062, 0.4995], ["H", "4c", 0.1469, 0.1565, 0.3807], ["H", "4c", 0.1807, 0.8107, 0.7137], ["H", "4c", 0.1866, 0.1024, 0.8026], ["H", "4c", 0.1881, 0.7504, 0.8659], ["H", "4c", 0.2192, 0.8477, 0.0969], ["H", "4c", 0.2388, 0.951, 0.533], ["H", "4c", 0.2295, 0.0528, 0.9563], ["H", "4c", 0.2307, 0.1568, 0.2185], ["O", "4c", 0.0417, 0.6071, 0.3457], ["O", "4c", 0.1133, 0.3774, 0.9546], ["O", "4c", 0.1505, 0.4534, 0.2642], ["S", "4c", 0.0426, 0.9299, 0.1816], ["S", "4c", 0.2362, 0.8175, 0.3487]], "relaxed_in": "r²SCAN+rVV10", "starting_structure": "a measured one from the Crystallography Open Database"}, "values": {"refractive_index_at_long_wavelengths": 1.68, "electronic_permittivity": 2.82, "refractive_index_at_589_nm": 1.7, "refractive_index_at_589_nm_by_polarisation": {"along b": 1.67, "nearly perpendicular to the bc plane": 1.69, "at 4° from c": 1.74}, "birefringence_at_long_wavelengths": 0.066, "birefringence_at_589_nm": 0.07, "abbe_number": 48, "onset_of_direct_absorption_at_1_per_μm_eV": 4.27, "onset_above_band_gap_eV": 0.08, "onset_of_direct_absorption_at_10_per_μm_eV": 5.79, "direct_absorption_at_589_nm_per_μm": 0, "efficiency_of_an_ideal_solar_cell_0.5_μm_thick_by_direct_absorption_percent": 0.0}, "ground_state": {"method": "r²SCAN+rVV10", "program": "dft", "energy_above_hull_meV_per_atom": 164, "magnetic_order": "none"}, "notes_on_the_results": {"notes": ["Every transition is moved up by 1.10 eV, which makes the least direct gap 4.20 eV, as in HSE06. That is also its band gap.", "The transition across r²SCAN+rVV10's least direct gap, at the zone-boundary point k = (1, 0, −0.5), is weak: its Kane energy 2|p|²/m is 0.02 eV, as a mean over polarisations. No transition at that point up to 3.0 eV higher has a mean Kane energy of 1 eV.", "Some polarisation reaches 1 per μm at 4.22 eV, and at 4.48 eV all of them do, a spread of 0.26 eV. The first polarisation lies along b and the last at 30° from a, 90° apart. In between, the strongest absorption falls back to 0.15 per μm, at 4.42 eV.", "Up to 11 eV, the mean ε₂, smoothed by 0.1 eV, has peaks of 0.61 at 5.9 eV, 0.70 at 6.9 eV and 3.1 at 8.7 eV."]}, "run_times": {"this_property": ["HSE06 single point with band energies (68 atoms, 15 k-points, bands at 5 k-points): 53 s on 16 vCPUs (AMD EPYC).", "r²SCAN+rVV10 single point with independent-particle optics (68 atoms, 30 k-points, 245 bands, k·p interpolation between the k-points): 90 s on 16 vCPUs (Intel Xeon).", "r²SCAN+rVV10 single point with independent-particle optics (68 atoms, 30 k-points, 1 k-point for the optics, 92 empty bands): 34 s on 16 vCPUs (AMD EPYC).", "Together these used 47 vCPU-minutes."]}}